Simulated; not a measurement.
{"formula": "GdAgZnP2", "space_group": "P3m1", "property": "magnetic ground state among collinear orders", "method": {"name": "r²SCAN", "program": "dft", "known_error": "On compounds whose moments are Gd's in our tests, it told rightly whether a magnet has a net moment or is an antiferromagnet in 74 of 88, and gave a net moment to 14 of the 68 antiferromagnets. Its competing phases and elements may have used any of our builds. Put on one zero, their energies agreed within 0.13 meV per atom in nine of ten, but about one magnetic run in fifty ended in another state."}, "notes": ["The moments are spins alone, and a site's is that within a sphere whose radius is about 0.4 of its atom's shortest bond.", "The nearest spins form triangles, whose three spins can't all be opposed. So a non-collinear order, which this search leaves out, may be lower."], "caution": "Some of these results are doubtful; see the notes after them.", "values": {"magnetic_order": "antiferromagnetic", "kind_of_order_is_decided_in_this_method": true, "net_moment_μB_per_formula_unit": 0.0, "site_moments_μB": {"Gd": [6.98, -6.98]}, "list_of_orders": [{"order": "the ground state's order (spins opposed in 2/3 of the Gd–Gd pairs at 4.10 Å, all at 6.71 Å and 1/3 at 7.11 Å)", "energy_meV_per_magnetic_atom": -1.6}, {"order": "spins opposed in 2/3 of the Gd–Gd pairs at 4.10 Å, none at 6.71 Å and 2/3 at 7.11 Å", "energy_meV_per_magnetic_atom": -1.4}, {"order": "spins opposed in 2/3 of the Gd–Gd pairs at 4.10 Å, none at 6.71 Å and 1/3 at 7.11 Å", "energy_meV_per_magnetic_atom": -1.3}, {"order": "spins opposed in 2/3 of the Gd–Gd pairs at 4.10 Å, all at 6.71 Å and 2/3 at 7.11 Å", "energy_meV_per_magnetic_atom": -1.3}, {"order": "parallel spins", "energy_meV_per_magnetic_atom": 0}]}, "structure": {"cell": {"a": 4.102, "c": 6.712}, "sites": [["Gd", "1a", 0, 0, 0], ["Ag", "1b", "1/3", "2/3", 0.355], ["Zn", "1c", "2/3", "1/3", 0.6111], ["P", "1b", "1/3", "2/3", 0.7401], ["P", "1c", "2/3", "1/3", 0.2277]], "relaxed_in": "r²SCAN", "starting_structure": "a calculated one, made by putting other elements into a structure from the Materials Project or the Crystallography Open Database and relaxing it with the learned potential PET-OMat"}, "ground_state": {"method": "r²SCAN", "program": "dft", "energy_above_hull_meV_per_atom": 55}, "notes_on_the_results": {"notes": ["By their coarse meshes of k-points, the list's energies can be several meV off.", "Spins are opposed in 2/3 of the Gd–Gd pairs at 4.10 Å.", "This is the lowest state found from six collinear starts. The list's distances and energies, per Gd, are from rougher runs with fewer k-points, on the structure relaxed from parallel spins. With the full k-points, and relaxed only where that promised a gain, this state lies 1.4 meV per Gd below parallel spins. Relaxing this order promised next to no gain, so its structure is the one to which the parallel start relaxed. The list leaves out further states, from 0.0 up.", "At its size, the gap in r²SCAN is typically 20 to 40% too narrow, by our tests, and can be under half the real one."]}}